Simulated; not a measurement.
{"formula": "Ba3Pt2Zn2", "space_group": "Immm", "property": "plasma frequency and Fermi velocity", "method": {"name": "r²SCAN", "program": "The DFT code and BoltzTraP2 26.3.1", "known_error": "In our tests on 28 metals, its plasma frequencies missed the measured ones by 13% in the median and were mostly too high, most of all in the magnets Fe and FeSn, at 1.7 and 2.6 times the measured."}, "notes": ["BoltzTraP2 interpolated the bands from 1163 irreducible k-points. The sums over the Fermi surface are at 300 K, without spin–orbit coupling. The plasma frequency is Drude's, unscreened. All electrons are taken to have one mean free path λ, which isn't calculated. Correlations that make electrons heavier are left out."], "values": {"plasma_frequency_eV": 3.05, "rms_fermi_velocity_1e5_m_per_s": 4.06, "resistivity_times_mean_free_path_1e-16_ohm_m2": 23.7, "lowest_plasma_frequency_eV": 2.48, "highest_plasma_frequency_eV": 3.46, "resistivity_times_mean_free_path_along_best_axis_1e-16_ohm_m2": 20.6, "resistivity_times_mean_free_path_along_worst_axis_1e-16_ohm_m2": 32.2}, "structure": {"cell": {"a": 4.443, "b": 4.64, "c": 19.725}, "sites": [["Ba", "2a", 0, 0, 0], ["Ba", "4j", 0.5, 0, 0.1868], ["Pt", "4j", 0.5, 0, 0.3658], ["Zn", "4i", 0, 0, 0.4326]], "relaxed_in": "r²SCAN", "starting_structure": "a calculated one from the Alexandria database"}, "ground_state": {"method": "r²SCAN", "program": "dft", "energy_above_hull_meV_per_atom": 38, "magnetic_order": "none"}, "notes_on_the_results": {"notes": ["The plasma frequency is 3.46 eV along a, 3.12 along b and 2.48 along c, with a root mean square of 3.05. On their own k-mesh, these sums have 0.63 states per eV and atom at the Fermi level.", "The resistivity times λ is 20.6 × 10⁻¹⁶ Ω m² along a, 21.2 along b and 32.2 along c, with a harmonic mean of 23.7."]}, "run_times": {"this_property": ["r²SCAN single point with band energies (7 atoms, 243 k-points, bands at 76 k-points): 15 s on 4 vCPUs (AMD EPYC).", "r²SCAN single point with band energies, 6 runs (7 atoms, 243 k-points): from 8 s (bands at 320 k-points) to 20 s (bands at 1,163 k-points) on 16 vCPUs (AMD EPYC), summing to 76 s.", "BoltzTraP2, band interpolation and Boltzmann transport, 4 runs (7 atoms, 5 bands): from 3 s (76 irreducible k-points) to 8 s (1,163 irreducible k-points) on 4 vCPUs (Intel Xeon), summing to 18 s.", "Together these used 22 vCPU-minutes."]}}